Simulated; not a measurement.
{"formula": "TaPt9In2", "space_group": "P4/mmm", "property": "electric field gradients and quadrupole couplings", "method": {"name": "r²SCAN", "program": "dft", "known_error": "These runs use's own PAW data, which differ from the ground state's."}, "notes": ["The gradients are for atoms at rest. Vzz is the tensor's principal value of largest size. A coupling is the size of eQVzz/h, for the isotope's tabulated quadrupole moment Q (Stone, IAEA, INDC(NDS)-0833, 2021). A site's number counts its element's sites in the structure's order.", "Spin–orbit coupling is left out, which can move the gradients at and beside Ta, Pt and In. In our tests it moved some heavy elements' by next to nothing, and Bi's in Bi₂Se₃ by over half."], "caution": "Some of these results are doubtful; see the notes after them.", "structure": {"cell": {"a": 4.004, "c": 11.969}, "sites": [["Ta", "1a", 0, 0, 0], ["Pt", "1c", 0.5, 0.5, 0], ["Pt", "2e", 0, 0.5, 0.5], ["Pt", "2h", 0.5, 0.5, 0.3295], ["Pt", "4i", 0, 0.5, 0.158], ["In", "2g", 0, 0, 0.335]], "relaxed_in": "r²SCAN", "starting_structure": "a calculated one from the Alexandria database"}, "values": {"sites": {"Ta": {"Vzz_1e21_V_per_m2": -1.62, "asymmetry": 0.0, "isotope": "181Ta", "quadrupole_coupling_size_MHz": 124, "highest_NQR_line_MHz": 26.6}, "Pt1": {"Vzz_1e21_V_per_m2": -7.79, "asymmetry": 0.0, "Vzz_axis": "along c"}, "Pt2": {"Vzz_1e21_V_per_m2": -12.4, "asymmetry": 0.1, "Vzz_axis": "at right angles to c"}, "Pt3": {"Vzz_1e21_V_per_m2": -10.9, "asymmetry": 0.0, "Vzz_axis": "along c"}, "Pt4": {"Vzz_1e21_V_per_m2": -11.4, "asymmetry": 0.12, "Vzz_axis": "at right angles to c"}, "In": {"Vzz_1e21_V_per_m2": 1.45, "asymmetry": 0.0, "isotope": "115In", "quadrupole_coupling_size_MHz": 27.0, "highest_NQR_line_MHz": 4.5}}}, "ground_state": {"method": "r²SCAN", "program": "dft", "energy_above_hull_meV_per_atom": 0, "magnetic_order": "none"}, "notes_on_the_results": {"notes": ["By Löwdin's projections in the DFT code, Pt2's d orbitals hold 9.04 electrons, and dxy + dx²−y² − (dxz + dyz)/2 − dz² is +0.04, with z along the axis of Vzz; Pt3's d orbitals hold 9.06 electrons, and dxy + dx²−y² − (dxz + dyz)/2 − dz² is +0.05, with z along the axis of Vzz; Pt4's d orbitals hold 8.97 electrons, and dxy + dx²−y² − (dxz + dyz)/2 − dz² is −0.01, with z along the axis of Vzz. These counts move charge from anions to cations, so they compare only between sites with like neighbours, and to about 0.03 electron. A positive imbalance makes Vzz more positive, but uneven p orbitals, which aren't counted, often outweigh it.", "The gradient at Pt1, Pt2, Pt3 and Pt4 is what is left of large parts that cancel.", "At Ta and In, a coarser mesh of k-points may change the gradient by up to a quarter, or by 0.04 × 10²¹ V/m² where it is small.", "We haven't compared a gradient at Pt1, Pt2, Pt3 and Pt4 with measurement, so the known error doesn't cover it."]}, "run_times": {"this_property": ["r²SCAN single point with electric field gradients (12 atoms, 968 k-points): 3.3 min on 4 vCPUs (Intel Xeon).", "r²SCAN single point with electric field gradients on a coarser k-mesh as a check (12 atoms, 432 k-points): 51 s on 4 vCPUs (Intel Xeon).", "r²SCAN single point (12 atoms, 432 k-points): 33 s on 4 vCPUs (AMD EPYC).", "Together these used 19 vCPU-minutes."]}}